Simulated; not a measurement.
{"formula": "HgBeSe2", "space_group": "I-42d", "property": "refractive index and optical absorption", "method": {"name": "r²SCAN by independent particles, moved to HSE06's gap, without excitons, local fields, phonons or spin–orbit coupling", "program": "dft", "known_error": "In our tests on 54 crystals with direct gaps over 1.2 eV, it missed the refractive index measured below the gap by 3% on average, while Abbe numbers were about a quarter too high, and absorption near the edge was often only half the measured."}, "notes": ["If p, d or f levels of Hg form a band edge, spin–orbit coupling mixes them, which can shrink the spread between polarisations.", "The onsets share the error of HSE06's gap. In our tests on 150 semiconductors to which it gave 1 to 4 eV, HSE06 missed the measured gap by 0.3 eV on average, and was up to about 1 eV too narrow in ionic ones.", "The remaining notes are on the crystal's structure and ground state.", "The gap in r²SCAN is typically 20 to 30% too narrow, by our tests."], "caution": "Some of these results are doubtful; see the notes after them.", "structure": {"cell": {"a": 5.743, "c": 10.849}, "sites": [["Hg", "4a", 0, 0, 0], ["Be", "4b", 0, 0, 0.5], ["Se", "8d", 0.3128, 0.25, 0.125]], "relaxed_in": "r²SCAN", "starting_structure": "a calculated one from the Alexandria database"}, "values": {"refractive_index_at_long_wavelengths": 2.73, "electronic_permittivity": 7.48, "refractive_index_at_589_nm": 3.12, "refractive_index_at_589_nm_by_polarisation": {"across c": 3.21, "along c": 2.94}, "birefringence_at_long_wavelengths": 0.175, "birefringence_at_589_nm": 0.274, "abbe_number": null, "onset_of_direct_absorption_at_1_per_μm_eV": 1.97, "onset_above_band_gap_eV": 0.11, "onset_of_direct_absorption_at_10_per_μm_eV": 2.99, "direct_absorption_at_589_nm_per_μm": 2.8, "efficiency_of_an_ideal_solar_cell_0.5_μm_thick_by_direct_absorption_percent": 22.5}, "ground_state": {"method": "r²SCAN", "program": "dft", "energy_above_hull_meV_per_atom": 30, "magnetic_order": "none"}, "notes_on_the_results": {"notes": ["Every transition is moved up by 0.49 eV, which makes the least direct gap 1.86 eV, as in HSE06. That is also its band gap.", "The transition across r²SCAN's least direct gap, at Γ, is allowed: its Kane energy 2|p|²/m is 2.49 eV, as a mean over polarisations (0.00 across c and 7.5 along c). Another strong transition lies only 0.12 eV higher, and isn't counted.", "Some polarisation reaches 1 per μm at 1.89 eV, and at 1.99 eV all of them do, a spread of 0.10 eV. By axis, it is first reached at 1.99 eV across c and 1.89 eV along c.", "Up to 9 eV, the mean ε₂, smoothed, has peaks of 12 at 3.6 eV, 8.1 at 4.6 eV and 9.6 at 6.8 eV.", "Light of 589 nm lies above the direct gap, so the index there is the real part of a complex one, which we haven't tested and which can change fast with the wavelength. The mean index rises by 0.1736 from 656 to 486 nm, for an Abbe number of 12.2, which doesn't count, since the crystal absorbs at or near those wavelengths.", "Sunlight (AM1.5G) offers 18.1 mA/cm² above the band gap of 1.86 eV, of which a film 500 nm thick on a mirror, with no reflection at its front, absorbs 15.7. With only the radiative loss of a perfect absorber with that gap, a film's efficiency would be 22.5%.", "Spin–orbit coupling, which is left out, narrows the least direct gap by 0.10 eV, and may move the onsets by as much."]}, "run_times": {"this_property": ["HSE06 single point with band energies (8 atoms, 75 k-points, bands at 1 k-point): 27 s on 16 vCPUs (AMD EPYC).", "r²SCAN single point with independent-particle optics, 2 runs (8 atoms, 5×5×5 k-mesh): 10 s (1 k-point for the optics, 13 empty bands) and 75 s (34 empty bands) on 4 vCPUs (AMD EPYC).", "Together these used 13 vCPU-minutes."]}}